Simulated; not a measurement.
{"formula": "TiMn2Al5", "space_group": "I4/mmm", "property": "orbital make-up of the electronic states", "method": {"name": "r²SCAN, with Löwdin's projections of the states", "program": "our DFT code", "known_error": "In our tests on 61 crystals, our DFT code and VASP agreed within 0.05 eV on a centre and 1 point on a share nine times in ten, but another choice of orbitals often changes a share by 10 to 60% of itself, and typically moves a centre by 0.1 eV, or by 0.3 for an early metal's d and 0.7 for a metal's p."}, "notes": ["Our DFT code projects the states on free atoms' orbitals, made orthogonal by Löwdin's method, and our own script averages over energy, so counts and shares are approximate.", "A shell's centre is the mean energy of the middle 80% of its filled states, over all its element's atoms, and its marks are the means around their 10% and 90% points. Its count includes its share of the bonds, so a formally empty shell has one too.", "Energies are from the Fermi level, and states are counted down to −12 eV, or −17 for Ti 3d and Al 3p. A shell may have gaps between its marks, so its centre is a mean and needn't be a level. Weight in a distant band can pull a mark far out, and the centre too.", "Densities of states are of both spins, and are converged to about 5%, except beside narrow peaks and in dips. Those at the Fermi level are averaged over about 0.1 eV, so beside a steep edge they take in its tail.", "The rest of the states lies in shells that aren't named, such as most elements' outer s, or in no orbital, as between the atoms. Most metals' empty p shells aren't projected on, so their neighbours' counts and shares take in part of that weight.", "The remaining notes are on the crystal's structure and ground state.", "r²SCAN can give a metal moments that are too large, or that the real one lacks, and can choose the wrong order."], "structure": {"cell": {"a": 3.894, "c": 15.34}, "sites": [["Ti", "2a", 0, 0, 0], ["Mn", "4e", 0, 0, 0.2437], ["Al", "2b", 0, 0, 0.5], ["Al", "8g", 0, 0.5, 0.1342]], "relaxed_in": "r²SCAN", "starting_structure": "a calculated one from the Open Quantum Materials Database"}, "values": {"filled_shells": {"Ti 3d": {"electrons_per_atom": 3.2, "centre_eV": -1.77, "lower_mark_eV": -4.7, "upper_mark_eV": -0.4}, "Mn 3d": {"electrons_per_atom": 5.9, "centre_eV": -2.37, "lower_mark_eV": -4.3, "upper_mark_eV": -0.7}, "Al 3p": {"electrons_per_atom": 2.3, "centre_eV": -3.86, "lower_mark_eV": -7.9, "upper_mark_eV": -1.1}}, "states_at_the_fermi_level_per_eV_per_atom": 0.28, "mean_states_per_eV_per_atom_in_ranges_from_the_fermi_level": {"−1.5 to 0 eV": 0.55, "−0.3 to 0 eV": 0.39, "0 to 0.3 eV": 0.29, "0 to 1.5 eV": 0.51}, "shares_at_the_fermi_level_percent": {"Mn 3d": 49, "Ti 3d": 22, "Al 3p": 20, "the rest": 9}, "states_at_the_fermi_level_per_eV_per_atom_of_its_element": {"Ti 3d": 0.48, "Mn 3d": 0.54, "Al 3p": 0.088}}, "ground_state": {"method": "r²SCAN", "program": "our DFT code", "energy_above_hull_meV_per_atom": 0, "magnetic_order": "ferromagnetic"}, "notes_on_the_results": {"notes": ["Within 1.5 eV of the Fermi level the density of states, per eV and atom and averaged over about 0.1 eV, is highest (1.04) at the upper end of that range. Within 1.5 eV of the Fermi level it is lowest (0.26) at +0.10 eV."]}, "run_times": {"this_property": ["Our DFT code, r²SCAN single point with density of states (8 atoms, 10×10×10 k-mesh, 17×17×17 k-mesh for the density of states, spin-polarised): 46 s on 16 vCPUs (AMD EPYC)."]}}